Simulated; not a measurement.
{"material": "amorphous In₇₁Si₂₉ oxide", "nominal_atomic_percent": {"In": 26.84, "O": 62.19, "Si": 10.96}, "how_its_cells_were_made": "The learned potential PET-MAD-S 1.6 cooled 6 melts of about 100 atoms (starting temperature 3400 to 4000 K) at 74 to 89 K/ps, with its pressure corrected to DFT's, to 45% of their starting temperature, and then to 300 K in a few ps. VASP, in r²SCAN+rVV10 without spin, then relaxed each glass's atoms and volume at 0 K. Springs kept the hot anions from pairing. So fast a quench leaves more disorder than a real glass has, and the composition may really crystallise or unmix.", "cell": "Number 2 of 6. One cell's values scatter about the glass's.", "atoms_in_the_cell": {"In": 28, "O": 64, "Si": 11}, "structure": {"method": "A learned potential's quench, last relaxed in r²SCAN+rVV10 by our DFT code.", "cubic_cell_side_angstrom": 11.059, "positions_angstrom": {"In": [[3.08, 0.25, 2.61], [4.96, 4.59, 10.5], [5.46, 0.54, 10.69], [10.43, 10.1, 2.78], [0.27, 2.28, 9.95], [5.83, 2.52, 2.38], [0.27, 6.77, 8.02], [8.58, 1.73, 8.24], [5.5, 9.78, 5.02], [2.66, 4.1, 7.5], [1.65, 8.79, 5.18], [5.45, 5.5, 6.77], [1.53, 8.43, 0.2], [9.68, 2.5, 2.84], [7.62, 3.35, 10.81], [8.15, 7.65, 5.27], [7.76, 5.46, 2.3], [9.31, 8.45, 10.8], [3.62, 9.21, 7.73], [7.4, 9.86, 8.22], [5.85, 7.8, 9.99], [10.55, 5.68, 4.91], [0.33, 9.96, 8.05], [1.06, 0.82, 4.88], [8.11, 5.84, 8.56], [10.24, 5.47, 0.32], [9.13, 10.74, 5.6], [5.48, 2.35, 8.04]], "O": [[3.48, 5.6, 6.14], [6.29, 4.17, 1.22], [5.71, 2.63, 10.18], [2.27, 4.44, 2.03], [6.61, 3.61, 6.27], [10.85, 8.91, 1.16], [7.84, 2.98, 3.83], [6.8, 0.78, 8.75], [1.38, 6.69, 4.66], [3.87, 2.46, 6.61], [3.15, 0.69, 4.71], [1.96, 2.47, 8.61], [7.39, 9.54, 6.14], [4.65, 4.32, 8.3], [6.08, 5.47, 3.48], [5.52, 0.63, 5.8], [3.72, 6.6, 3.74], [5.6, 9.55, 0.35], [4.08, 6.56, 10.64], [5.42, 9.48, 8.74], [4.8, 2.6, 4.07], [10.12, 0.87, 4.08], [10.38, 2.78, 8.14], [1.55, 1.99, 2.96], [10.01, 5.77, 9.33], [8.4, 10.31, 10.86], [4.92, 10.07, 2.98], [3.0, 4.05, 10.65], [9.93, 7.05, 6.41], [0.55, 4.81, 6.82], [2.11, 5.85, 8.75], [11.01, 8.47, 9.52], [7.86, 3.69, 8.78], [7.19, 6.48, 6.83], [7.89, 8.09, 9.26], [9.02, 3.96, 1.32], [8.86, 6.19, 3.9], [9.87, 0.76, 1.54], [9.38, 10.77, 7.87], [8.26, 1.59, 6.14], [6.64, 5.83, 10.07], [1.22, 0.41, 9.84], [0.72, 2.46, 5.94], [6.06, 7.82, 4.51], [9.08, 9.26, 4.08], [5.27, 7.61, 1.99], [2.26, 10.91, 7.6], [1.4, 10.14, 3.48], [2.34, 4.22, 4.47], [9.27, 1.75, 10.34], [9.38, 3.85, 5.87], [0.17, 10.24, 5.92], [1.23, 6.22, 0.42], [3.68, 9.03, 5.68], [4.44, 7.1, 8.14], [3.99, 0.85, 9.23], [7.32, 1.38, 0.97], [8.78, 6.77, 0.93], [1.5, 8.29, 7.21], [11.03, 4.06, 3.41], [3.12, 9.34, 1.34], [4.43, 1.25, 1.38], [0.5, 3.8, 0.21], [2.73, 8.38, 9.58]], "Si": [[7.9, 3.04, 5.48], [4.72, 9.12, 1.66], [2.75, 5.78, 4.71], [2.45, 0.92, 8.82], [5.3, 6.85, 3.44], [8.71, 0.67, 0.42], [4.35, 1.64, 5.28], [10.77, 3.4, 6.71], [1.55, 3.59, 3.2], [3.27, 6.85, 9.25], [1.89, 4.69, 0.49]]}}, "density": {"method": "The volume that VASP's r²SCAN+rVV10 gave after the learned potential's quench.", "known_error": "It was 4% from the measured density (root mean square) in 45 oxide glasses and dense films.", "g_per_cm3": 5.58}, "thermal_conductivity": {"method": "Calculated by the harmonic theory of Allen and Feldman, in r²SCAN+rVV10 without spin, by our plane-wave PAW DFT code. That relaxed the cell's atoms again at its volume, to 0.003 eV/Å, and found its force constants by perturbation theory, at 500 eV and Γ. They were interpolated to 4×4×4 wavevectors, with the long-ranged forces of the Born charges. A mode's diffusivity sums its couplings to the others by the heat flux, and we gave that sum's delta function a Gaussian's standard deviation of 1.1 meV, which is four spacings of the lower half of the modes. The modes have Bose–Einstein statistics, and the structure is frozen at every temperature. Anharmonicity, the long free paths of sound waves, any electrons' heat and a film's interfaces are left out.", "known_error": "It usually reads low, and it failed its check on films. For about 55 bulk oxide glasses at room temperature, it gave a median 0.8 of the measured value, and 0.65 to 1.1 for eight in ten. About a quarter of those were measured as diffusivities, which we multiplied by our own heat capacities. For 19 oxide and nitride films the median was 0.8 too, but that range was 0.5 to 1.6, and it predicted the changes between one laboratory's films no better than assuming none. In–Zn and In–Ga–Zn oxides read 0.45 to 0.75, and no oxide of Hf or Zr could be checked. Other temperatures are nearly unchecked, and the cold values can be much lower still, as Si₃N₄'s was at 100 K.", "at_300_k_w_per_m_k": 0.681, "along_x_y_and_z_at_300_k_w_per_m_k": [0.725, 0.664, 0.655], "by_temperature_w_per_m_k": {"100 K": 0.392, "150 K": 0.51, "200 K": 0.589, "250 K": 0.644, "300 K": 0.681, "400 K": 0.728, "500 K": 0.754, "600 K": 0.769}}, "dielectric_response": {"method": "Perturbation theory in r²SCAN+rVV10 by our DFT code, on a shifted 2×2×2 mesh, with the ions' part from the harmonic modes at Γ. One soft mode can dominate that part in a cell.", "known_error": "These weren't themselves checked against measurements. In 356 oxide cells both constants were a median 2% above those of a method in VASP, whose static constant erred by about 25% against measured oxides. That one was 1.6 to 1.8 times too high for five of nine films with much La or Zr, and only 0.4 to 0.6 of the four highest measured constants, those of Nb₂O₅, SrTa₂O₆, LaLuO₃ and a bismuth borate.", "electronic_dielectric_constant": 3.7, "static_dielectric_constant": 12.4, "mean_born_charges_e": {"In": 3.23, "O": -1.97, "Si": 3.25}}, "run_times": ["r²SCAN+rVV10 relaxation, perturbation theory with a field and Allen–Feldman sums in our DFT code (103 atoms): 622 s on 16 vCPUs (AMD EPYC)."]}